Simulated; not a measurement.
{"formula": "BaCd2O3", "space_group": "Pmmn", "property": "effective masses", "method": {"name": "r²SCAN without spin–orbit coupling or phonons, as the bare bands' conductivity masses, averaged over each edge's carriers at 300 K", "program": "The DFT code and BoltzTraP2 26.3.1"}, "notes": ["A carrier's mass is the harmonic mean over directions.", "The distance to the next band is the least at one k-point, among the states within 0.1 eV of the edge.", "Coordinates of k are in the reciprocal axes of the conventional cell.", "The remaining notes are on the crystal's structure and ground state.", "The gap of an oxide of Zn, Cd, In or tetravalent Sn in r²SCAN is often half the real one."], "caution": "Some of these results are doubtful; see the notes after them.", "structure": {"origin_choice": 2, "cell": {"a": 4.633, "b": 11.505, "c": 3.613}, "sites": [["Ba", "2a", 0.25, 0.25, 0.2374], ["Cd", "4e", 0.25, 0.5632, 0.2576], ["O", "2b", 0.25, 0.75, 0.3735], ["O", "4e", 0.25, 0.0589, 0.762]], "relaxed_in": "r²SCAN", "starting_structure": "a calculated one, made by putting other elements into a structure from the Materials Project or the Crystallography Open Database and relaxing it with the learned potential PET-OMat"}, "values": {"electron_mass_mₑ": 0.29, "electron_masses_by_direction_mₑ": {"along b": 0.26, "along c": 0.3, "along a": 0.31}, "electron_density_of_states_mass_mₑ": 0.28, "effective_density_of_conduction_states_at_300_K_per_cm3": 3.8e+18, "conduction_bottom_at": "Γ", "distance_to_the_next_conduction_band_eV": 1.6, "hole_mass_mₑ": 1.3, "hole_masses_by_direction_mₑ": {"along a": 0.49, "along c": 6.6, "along b": 6.8}, "hole_density_of_states_mass_mₑ": 4.1, "effective_density_of_valence_states_at_300_K_per_cm3": 2.1e+20, "valence_top_at": "near k = (0.46, 0, 0.5)", "distance_to_the_next_valence_band_eV": 0.0}, "ground_state": {"method": "r²SCAN", "program": "dft", "energy_above_hull_meV_per_atom": 18, "magnetic_order": "none"}, "notes_on_the_results": {"notes": ["The gap of these bands, 0.94 eV, is well under HSE06's with spin–orbit coupling, 1.73, so a light band's mass is probably too light."], "on_the_method": {"known_error": "These bands' gap is far from HSE06's, which our tests don't cover, and a light band's mass can then be off by a factor of two or more."}}, "run_times": {"this_property": ["r²SCAN single point with band energies, 2 runs (12 atoms, 120 k-points): 10 s (bands at 1 k-point) and 30 s (bands at 64 k-points) on 4 vCPUs (Intel Xeon).", "r²SCAN single point with band energies, 5 runs (12 atoms, 120 k-points): from 8 s (bands at 237 k-points) to 19 s (bands at 248 k-points) on 16 vCPUs, summing to 62 s.", "BoltzTraP2, band interpolation and Boltzmann transport (12 atoms, 3 bands, 756 irreducible k-points): 32 s on 4 vCPUs (Intel Xeon).", "Together these used 21 vCPU-minutes."]}}